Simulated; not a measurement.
{"formula": "Ba2Pt3ZnSi4", "space_group": "P-4m2", "property": "optical response and colour of a metal", "method": {"name": "r²SCAN", "program": "dft", "known_error": "In our tests on 21 metals, its reflectance near 633 nm missed the measured one by 4 percentage points in the median, but by 19 to 28 in copper, TiN and AuAl₂, and in an earlier test by 38 in VN."}, "notes": ["The spectrum is that of independent particles, without local fields or spin–orbit coupling. The free electrons' damping isn't calculated, but taken as 0.1 eV. The transitions between bands are smeared by 0.1 eV, and their lifetimes, which would smooth peaks and dips, are left out.", "A reflectance is a flat surface's at normal incidence, and the colour is that of its mirror reflection in daylight. They and ε are means over polarisations. The film is free-standing and has that mean ε, and the sunlight is AM1.5G. The sphere is far smaller than the wavelength, and a value for a range is a mean over photon energy.", "The lowest plasmon is taken as the first energy at which ε₁ rises through zero with an ε₂ under 2, or under 5 if that zero is sharp. The strongest peak of energy loss can lie far higher. Over 8 eV ε₁ often grazes zero, so the plasmon can be many eV wide, and another zero could have counted. Its energy hasn't been tested against measurement."], "values": {"unscreened_plasma_energy_of_free_electrons_eV": 4.5, "least_unscreened_plasma_energy_over_polarisations_eV": 3.26, "polarisation_of_plasmon_and_onset": "across c", "lowest_plasmon_eV": 12.51, "interband_onset_eV": null, "reflectance_percent": {"450 nm": 45, "550 nm": 54, "633 nm": 58, "650 nm": 57}, "permittivity_at_633_nm": {"ε1": -5.4, "ε2": 16}, "interband_ε2": {"0.5 eV": 65, "0.75 eV": 36, "1 eV": 24, "1.25 eV": 22, "1.5 eV": 20, "2 eV": 15, "3 eV": 6.7, "5 eV": 7.2}, "plasmonic_quality_−ε1/ε2_at_633_nm": 0.33, "colour_CIELAB": {"L*": 79, "a*": 0, "b*": 10, "C*": 10}, "sunlight_absorbed_by_an_opaque_piece_percent": 41, "daylight_through_a_10_nm_film_percent": 34, "width_of_hyperbolic_range_eV": 0.0, "absorption_of_a_small_sphere_in_water_um2_per_um3": {"400 to 700 nm": 26, "700 to 1350 nm": 6.4}, "mean_interband_ε2_from_800_to_2500_nm": 30}, "structure": {"cell": {"a": 4.405, "c": 10.174}, "sites": [["Ba", "2g", 0, 0.5, 0.2508], ["Pt", "1a", 0, 0, 0], ["Pt", "2g", 0, 0.5, 0.614], ["Zn", "1b", 0.5, 0.5, 0], ["Si", "1c", 0.5, 0.5, 0.5], ["Si", "1d", 0, 0, 0.5], ["Si", "2g", 0, 0.5, 0.8714]], "relaxed_in": "r²SCAN", "starting_structure": "a guess, made by putting other elements into a known structure and scaling its cell"}, "ground_state": {"method": "r²SCAN", "program": "dft", "energy_above_hull_meV_per_atom": 121, "magnetic_order": "none"}, "notes_on_the_results": {"notes": ["The free electrons' plasma energy is 4.50 eV (5.0 across c and 3.3 along c). The plasmon is given for light polarised across c, where the crystal conducts best. That polarisation's ε₁ first rises through zero at 3.54 eV, but with an ε₂ of 6.6 that is too damped to count as a plasmon. The lowest zero that is sharp, or has little loss, is the plasmon at 12.51 eV.", "Up to 8 eV, the mean ε₂ of the transitions between bands has a local peak of 8.3 at 4.6 eV. For light polarised across c, the ε₂ of the transitions between bands is already over 1 at 0.3 eV, the lowest energy that is looked at, so no onset is given. A clear window, in which it stays under 1 just above the plasmon, is looked for only where the plasmon lies under 5 eV.", "At 633 nm, depending on the polarisation, it reflects 56% across c and 63% along c, a contrast of 6 points by the unrounded values.", "Between 0.5 and 5 eV, a small sphere of it in water absorbs with its most prominent peak at 2.88 eV, where its cross-section for each volume is 38 μm² per μm³ and ε is 0.13 + 5.0i for the polarisation that absorbs most. By 5 eV that cross-section has risen further, to 55. The sphere's plasmon needs ε₁ near −3.5 and a small ε₂.", "From 2.87 eV to 3.54 eV, ε₁ is negative for one polarisation and positive for another, and that is the widest of several such stretches. But to count as hyperbolic it has to be larger in size than ε₂ in both, and no such range is 0.05 eV wide. Within that stretch it comes nearest at 2.96 eV, where ε is −1.2 + 7.8i across c and 0.74 + 4.8i along c."]}, "run_times": {"this_property": ["r²SCAN single point with independent-particle optics (10 atoms, 294 k-points, 147-point k-mesh for the optics, 137 bands, k·p interpolation between the k-points): 98 s on 4 vCPUs (AMD EPYC)."]}}